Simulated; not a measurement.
{"formula": "Li6MnFe3(PO4)6", "space_group": "P1", "property": "Bader charges", "method": {"name": "r²SCAN+U (U = 1.7 eV on Mn and 2.5 eV on Fe), with Bader's analysis of the density", "program": "our DFT code", "known_error": "In our tests on over 100 crystals, our DFT code's and VASP's mean charges of an element differed by 0.01 e in the median, and by about 0.3 e at most, in perchlorates, where our DFT code's match a calculation with all the electrons."}, "notes": ["Sites are numbered by element in the order of the structure's list, and are given only where an element's atoms differ by 0.05 e or more.", "A Bader charge is not an oxidation state: in a salt it's usually smaller, and in an alloy it also counts how the atoms share the space.", "Our own script averages the atoms' charges, and gives any maximum of the density on a bond between two like atoms of a non-metal or metalloid to those atoms.", "The remaining notes are on the crystal's structure and ground state.", "In our tests on oxides, the gap in r²SCAN with a U missed measured ones by 0.5 eV on average, and was about as often too wide as too narrow.", "r²SCAN+U can choose the wrong magnetic order, or give one to a crystal that really has none."], "values": {"mean_charges_e": {"Li": 0.92, "Mn": 1.96, "Fe": 2.06, "P": 3.88, "O": -1.54}, "charges_of_unlike_sites_e": {"O1": -1.56, "O2": -1.6, "O3": -1.54, "O4": -1.53, "O5": -1.54, "O6": -1.54, "O7": -1.55, "O8": -1.55, "O9": -1.53, "O10": -1.55, "O11": -1.57, "O12": -1.51, "O13": -1.51, "O14": -1.54, "O15": -1.55, "O16": -1.49, "O17": -1.55, "O18": -1.52, "O19": -1.49, "O20": -1.55, "O21": -1.5, "O22": -1.53, "O23": -1.58, "O24": -1.56}, "mean_basin_volumes_Å3": {"Li": 3.4, "Mn": 8.0, "Fe": 7.6, "P": 2.8, "O": 15.6}}, "structure": {"cell": {"a": 8.416, "b": 8.413, "c": 8.592, "alpha": 91.45, "beta": 118.45, "gamma": 118.84}, "sites": [["Li", "1a", 0, 0, 0], ["Li", "1a", 0.0119, 0.8488, 0.6241], ["Li", "1a", 0.1247, 0.3043, 0.7004], ["Li", "1a", 0.2505, 0.6147, 0.3691], ["Li", "1a", 0.7663, 0.2425, 0.2534], ["Li", "1a", 0.8924, 0.5564, 0.9326], ["Mn", "1a", 0.7152, 0.0734, 0.674], ["Fe", "1a", 0.2831, 0.2799, 0.451], ["Fe", "1a", 0.295, 0.7775, 0.9548], ["Fe", "1a", 0.7225, 0.5692, 0.1739], ["P", "1a", 0.1998, 0.8797, 0.2544], ["P", "1a", 0.2191, 0.4043, 0.0765], ["P", "1a", 0.4808, 0.1713, 0.8346], ["P", "1a", 0.5271, 0.6776, 0.7876], ["P", "1a", 0.7918, 0.4435, 0.5525], ["P", "1a", 0.7987, 0.9673, 0.3694], ["O", "1a", 0.0188, 0.6712, 0.2177], ["O", "1a", 0.0776, 0.2185, 0.9119], ["O", "1a", 0.1491, 0.027, 0.2788], ["O", "1a", 0.1575, 0.5487, 0.0189], ["O", "1a", 0.1753, 0.3644, 0.2308], ["O", "1a", 0.1903, 0.8819, 0.0692], ["O", "1a", 0.3293, 0.9599, 0.8097], ["O", "1a", 0.3323, 0.2252, 0.6937], ["O", "1a", 0.3521, 0.6381, 0.8247], ["O", "1a", 0.402, 0.5539, 0.5839], ["O", "1a", 0.4061, 0.9118, 0.4208], ["O", "1a", 0.458, 0.4964, 0.1501], ["O", "1a", 0.5584, 0.3617, 0.4892], ["O", "1a", 0.5918, 0.9319, 0.1953], ["O", "1a", 0.6061, 0.297, 0.0377], ["O", "1a", 0.6586, 0.2081, 0.8012], ["O", "1a", 0.6783, 0.6265, 0.9298], ["O", "1a", 0.6788, 0.8905, 0.8132], ["O", "1a", 0.7974, 0.959, 0.5502], ["O", "1a", 0.8286, 0.479, 0.3945], ["O", "1a", 0.8481, 0.2951, 0.6083], ["O", "1a", 0.8546, 0.8232, 0.35], ["O", "1a", 0.9481, 0.6325, 0.7192], ["O", "1a", 0.9798, 0.1757, 0.4091]], "relaxed_in": "r²SCAN+U (U = 1.7 eV on Mn and 2.5 eV on Fe)", "starting_structure": "a calculated one from the Alexandria database"}, "ground_state": {"method": "r²SCAN+U", "program": "our DFT code", "energy_above_hull_meV_per_atom": 20, "magnetic_order": "ferrimagnetic"}, "run_times": {"this_property": ["Our DFT code, r²SCAN+U single point with Bader charges (40 atoms, 180 k-points, spin-polarised): 12 min on 16 vCPUs (Intel Xeon)."]}}